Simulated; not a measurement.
{"formula": "Sc2NiAs2", "space_group": "P6_3mc", "property": "Bader charges", "method": {"name": "r²SCAN, with Bader's analysis of the density", "program": "our DFT code", "known_error": "In our tests on over 100 crystals, our DFT code's and VASP's mean charges of an element differed by 0.01 e in the median, and by about 0.3 e at most, in perchlorates, where our DFT code's match a calculation with all the electrons."}, "notes": ["Sites are numbered by element in the order of the structure's list, and are given only where an element's atoms differ by 0.05 e or more.", "A Bader charge is not an oxidation state: in a salt it's usually smaller, and in an alloy it also counts how the atoms share the space.", "Our own script averages the atoms' charges, and gives any maximum of the density on a bond between two like atoms of a non-metal or metalloid to those atoms.", "Electrons between the atoms, as in an electride, count as an atom's unless the density has a maximum there."], "values": {"mean_charges_e": {"Sc": 1.62, "Ni": -0.41, "As": -1.41}, "charges_of_unlike_sites_e": {"As1": -1.62, "As2": -1.21}, "mean_basin_volumes_Å3": {"Sc": 10.9, "Ni": 14.0, "As": 25.9}}, "structure": {"cell": {"a": 3.994, "c": 12.684}, "sites": [["Sc", "2b", "1/3", "2/3", 0], ["Sc", "2b", "1/3", "2/3", 0.2676], ["Ni", "2a", 0, 0, 0.099], ["As", "2a", 0, 0, 0.3924], ["As", "2b", "1/3", "2/3", 0.644]], "relaxed_in": "r²SCAN", "starting_structure": "a calculated one, made by putting other elements into a structure from the Materials Project or the Crystallography Open Database and relaxing it with the learned potential PET-OMat"}, "ground_state": {"method": "r²SCAN", "program": "our DFT code", "energy_above_hull_meV_per_atom": 10, "magnetic_order": "none"}, "run_times": {"this_property": ["Our DFT code, r²SCAN single point with Bader charges (10 atoms, 588 k-points): 38 s on 4 vCPUs (AMD EPYC)."]}}